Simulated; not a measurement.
{"formula": "AuAlBr5", "space_group": "C2/c", "property": "orbital make-up of the electronic states", "method": {"name": "r²SCAN+rVV10, with Löwdin's projections of the states", "program": "our DFT code", "known_error": "In our tests on 61 crystals, our DFT code and VASP agreed within 0.05 eV on a centre and 1 point on a share nine times in ten, but another choice of orbitals often changes a share by 10 to 60% of itself, and typically moves a centre by 0.1 eV, or by 0.3 for an early metal's d and 0.7 for a metal's p."}, "notes": ["Our DFT code projects the states on free atoms' orbitals, made orthogonal by Löwdin's method, and our own script averages over energy, so counts and shares are approximate.", "A shell's centre is the mean energy of the middle 80% of its filled states, over all its element's atoms, and its marks are the means around their 10% and 90% points. Its count includes its share of the bonds, so a formally empty shell has one too.", "Energies are from the Fermi level, and states are counted down to −12 eV, or −17 for Al 3p and Br 4p. A shell may have gaps between its marks, so its centre is a mean and needn't be a level. Weight in a distant band can pull a mark far out, and the centre too.", "Densities of states are of both spins, and are converged to about 5%, except beside narrow peaks and in dips. Those at the Fermi level are averaged over about 0.1 eV, so beside a steep edge they take in its tail.", "The rest of the states lies in shells that aren't named, such as most elements' outer s, or in no orbital, as between the atoms. Most metals' empty p shells aren't projected on, so their neighbours' counts and shares take in part of that weight.", "These states are calculated without spin–orbit coupling, which would split Au 5d and Br 4p."], "caution": "The crystal's structure or ground state is in some doubt; see the notes after the results.", "structure": {"cell": {"a": 9.4, "b": 10.607, "c": 9.489, "beta": 113.09}, "sites": [["Au", "4c", 0.25, 0.25, 0], ["Al", "4e", 0, 0.19, 0.25], ["Br", "4e", 0, 0.7135, 0.25], ["Br", "8f", 0.1165, 0.3495, 0.1511], ["Br", "8f", 0.1655, 0.0775, 0.4472]], "relaxed_in": "r²SCAN+rVV10", "starting_structure": "a calculated one from the Alexandria database"}, "values": {"filled_shells": {"Au 5d": {"electrons_per_atom": 9.4, "centre_eV": -3.74, "lower_mark_eV": -5.5, "upper_mark_eV": -2.0}, "Al 3p": {"electrons_per_atom": 1.5, "centre_eV": null, "lower_mark_eV": null, "upper_mark_eV": -2.5}, "Br 4p": {"electrons_per_atom": 5.3, "centre_eV": -2.67, "lower_mark_eV": -5.3, "upper_mark_eV": -1.2}}, "states_at_the_fermi_level_per_eV_per_atom": 0.056, "mean_states_per_eV_per_atom_in_ranges_from_the_fermi_level": {"−1.5 to 0 eV": 0.72, "−0.3 to 0 eV": 0.079, "0 to 0.3 eV": 0.11, "0 to 1.5 eV": 0.095}, "shares_at_the_fermi_level_percent": {"Br 4p": 62, "Au 5d": 32, "Al 3p": 1, "the rest": 6}, "states_at_the_fermi_level_per_eV_per_atom_of_its_element": {"Au 5d": 0.12, "Al 3p": 0.002, "Br 4p": 0.048}}, "ground_state": {"method": "r²SCAN+rVV10", "program": "our DFT code", "energy_above_hull_meV_per_atom": 60, "magnetic_order": "none"}, "notes_on_the_results": {"notes": ["Part of Al 3p lies far down, among the s bands, which pull its lower mark down to −15.6 eV, and can pull its centre too, which comes out at −7.51 eV, so neither is given as a value.", "Within 1.5 eV of the Fermi level the density of states, per eV and atom and averaged over about 0.1 eV, is highest (2.07) at −1.30 eV. It stays above half of that from −1.93 to −1.02 eV, which reaches beyond those 1.5 eV. Within 1.5 eV of the Fermi level it is lowest (0.000) at the upper end of that range.", "The remaining notes are on the crystal's structure and ground state.", "The ground state's bands, in r²SCAN+rVV10, touch or overlap only slightly, and that functional can close a real gap."]}, "run_times": {"this_property": ["Our DFT code, r²SCAN+rVV10 single point with density of states (14 atoms, 100 k-points, 800-point k-mesh for the density of states): 44 s on 16 vCPUs (Intel Xeon)."]}}